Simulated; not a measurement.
{"formula": "Rb3Y2HfS6", "space_group": "C2/m", "property": "orbital make-up of the electronic states", "method": {"name": "r²SCAN+rVV10, with Löwdin's projections of the states", "program": "our DFT code", "known_error": "In our tests on 61 crystals, our DFT code and VASP agreed within 0.05 eV on a centre and 1 point on a share nine times in ten, but another choice of orbitals often changes a share by 10 to 60% of itself, and typically moves a centre by 0.1 eV, or by 0.3 for an early metal's d and 0.7 for a metal's p."}, "notes": ["Our DFT code projects the states on free atoms' orbitals, made orthogonal by Löwdin's method, and our own script averages over energy, so counts and shares are approximate.", "A shell's centre is the mean energy of the middle 80% of its filled states, over all its element's atoms, and its marks are the means around their 10% and 90% points. Its count includes its share of the bonds, so a formally empty shell has one too.", "Energies are from the Fermi level, and states are counted down to −17 eV. A shell may have gaps between its marks, so its centre is a mean and needn't be a level. Weight in a distant band can pull a mark far out, and the centre too.", "Densities of states are of both spins, and are converged to about 5%, except beside narrow peaks and in dips. Those at the Fermi level are averaged over about 0.1 eV, so beside a steep edge they take in its tail.", "The empty d shell of Rb isn't projected on, though those of Ca, Sr and Ba are. So the other atoms' figures take in part of that weight, and can read up to about a fifth higher than they would beside one of those three.", "The rest of the states lies in shells that aren't named, such as most elements' outer s, or in no orbital, as between the atoms. Most metals' empty p shells aren't projected on, so their neighbours' counts and shares take in part of that weight.", "The d shell of Y is wide enough to take in part of the neighbours' states, so its weight in the filled states and at the Fermi level can be too high.", "These states are calculated without spin–orbit coupling, which would split Hf 5d and Rb 4p."], "structure": {"cell": {"a": 6.805, "b": 11.789, "c": 7.952, "beta": 106.62}, "sites": [["Rb", "2a", 0, 0, 0], ["Rb", "4g", 0, 0.3289, 0], ["Y", "4h", 0, 0.1662, 0.5], ["Hf", "2d", 0, 0.5, 0.5], ["S", "4i", 0.2485, 0, 0.6941], ["S", "8j", 0.2221, 0.3419, 0.6921]], "relaxed_in": "r²SCAN+rVV10", "starting_structure": "a calculated one from the Alexandria database"}, "values": {"filled_shells": {"Rb 4p": {"electrons_per_atom": 6.0, "centre_eV": -12.97, "lower_mark_eV": -13.7, "upper_mark_eV": -12.7}, "Y 4d": {"electrons_per_atom": 1.9, "centre_eV": null, "lower_mark_eV": null, "upper_mark_eV": -1.7}, "Hf 5d": {"electrons_per_atom": 2.6, "centre_eV": null, "lower_mark_eV": null, "upper_mark_eV": -1.5}, "S 3p": {"electrons_per_atom": 4.9, "centre_eV": -4.42, "lower_mark_eV": -5.7, "upper_mark_eV": -3.4}}, "states_at_the_fermi_level_per_eV_per_atom": 0.34, "mean_states_per_eV_per_atom_in_ranges_from_the_fermi_level": {"−1.5 to 0 eV": 0.055, "−0.3 to 0 eV": 0.24, "0 to 0.3 eV": 0.38, "0 to 1.5 eV": 0.46}, "shares_at_the_fermi_level_percent": {"Y 4d": 39, "Hf 5d": 34, "S 3p": 11, "the rest": 16}, "states_at_the_fermi_level_per_eV_per_atom_of_its_element": {"Y 4d": 0.79, "Hf 5d": 1.39, "S 3p": 0.073}}, "ground_state": {"method": "r²SCAN+rVV10", "program": "our DFT code", "energy_above_hull_meV_per_atom": 41, "magnetic_order": "none"}, "notes_on_the_results": {"notes": ["Part of Y 4d lies far down, among the s bands, which pull its lower mark down to −13.8 eV, and can pull its centre too, which comes out at −5.40 eV, so neither is given as a value.", "Part of Hf 5d lies far down, among the s bands, which pull its lower mark down to −12.4 eV, and can pull its centre too, which comes out at −5.31 eV, so neither is given as a value.", "Within 1.5 eV of the Fermi level the density of states, per eV and atom and averaged over about 0.1 eV, is highest (0.72) at +1.30 eV. Unaveraged, it is under 0.002, as in a gap or a very light band, from about −2.78 to −0.43 eV.", "The remaining notes are on the crystal's structure and ground state.", "The ground state's Fermi level lies about 0.4 eV above a gap of about 2.4 eV, with 1 electron between them for every 12 atoms."]}, "run_times": {"this_property": ["Our DFT code, r²SCAN+rVV10 single point with density of states (12 atoms, 180 k-points, 1,296-point k-mesh for the density of states): 33 s on 16 vCPUs (AMD EPYC)."]}}